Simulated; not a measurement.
{"formula": "La2Ag2O2TeSe", "space_group": "P4mm", "property": "point defect", "of": {"defect": "N on Te's site"}, "method": {"name": "r²SCAN supercell at one k-point, searched from several starting structures in PBEsol, corrected for its size, and set against HSE06's band edges", "program": "VASP 6.6.1, with our DFT code for the band edges and the permittivity, and pydefect 0.10.1 for the correction", "known_error": "Twenty-four acceptors' levels were 0.26 eV from measured ones on average, and mostly too deep; formation energies were 0.5 eV off for Schottky and Frenkel pairs, nearly all in halides, and a like calculation of neutral oxygen vacancies was 0.8 eV off."}, "notes": ["Charges from +1 to −1 were calculated, in a supercell of 64 atoms whose images lie 11.8 Å apart. There, at one mean-value k-point, away from Γ, VASP relaxed twelve defect structures with PBEsol, and then, with r²SCAN, the best at each charge that the defect held. A relaxation stops, often at its first step in the second functional, once it is predicted to gain under 4 meV more in the first or 8 meV in the second, and that gain is counted. One that runs out of steps may have up to 50 meV left. The size correction (after Kumagai and Oba) uses a static permittivity of 17 to 23 by axis.", "N₂ and O₂ are taken as no richer than at 1000 K and 1 bar, and all else is at 0 K.", "The remaining notes are on the crystal's structure and ground state.", "r²SCAN puts Cu's and Ag's filled d levels too high, so such a compound's gap is typically 0.6 to 1.1 eV too narrow, and can close.", "With spin–orbit coupling a gap in r²SCAN is usually too narrow, so it needn't be nearer the real one than the gap without."], "caution": "Some of these results are doubtful; see the notes after them.", "structure": {"cell": {"a": 4.183, "c": 9.701}, "sites": [["Ag", "2c", 0.5, 0, 0], ["La", "1a", 0, 0, 0.3555], ["La", "1b", 0.5, 0.5, 0.5995], ["O", "2c", 0.5, 0, 0.4788], ["Te", "1a", 0, 0, 0.7943], ["Se", "1b", 0.5, 0.5, 0.1888]], "relaxed_in": "r²SCAN", "starting_structure": "a calculated one from the Open Quantum Materials Database"}, "values": {"host_band_gap_eV": 2.05, "stable_charges": [1, -1], "transition_levels": [{"charges": "+1/-1", "above_valence_band_eV": 0.53, "below_conduction_band_eV": 1.52}], "formation_energy_with_fermi_level_at_valence_band_top_eV": {"+1": 3.92, "0": 4.78, "-1": 4.98}, "formation_energy_with_fermi_level_in_mid_gap_eV": 3.96, "growth_for_these_energies": {"favours_the_defect": "most", "chemical_potentials_from_elements_at_0_K_eV": {"N": -1.03, "Te": -0.36}, "in_equilibrium_with": ["elemental Ag", "N₂ gas at 1000 K and 1 bar", "solid LaAgOSe from OQMD", "solid LaAgOTe from OQMD", "solid La₂O₂Se from the Materials Project"]}}, "ground_state": {"method": "r²SCAN", "program": "our DFT code", "energy_above_hull_meV_per_atom": 3, "magnetic_order": "none"}, "notes_on_the_results": {"notes": ["Aligned by the mean electrostatic potential, HSE06's valence-band top lies 0.32 eV below r²SCAN's, and its conduction-band bottom 0.10 eV above r²SCAN's, whose gap is 1.62 eV with the supercell's settings. These values leave out spin–orbit coupling, which narrows the ground state's gap by 0.19 eV. Unless it is said below, a deep level stays put while those edges move, so its depth changes by that edge's shift.", "The level (+1/−1) takes more than one electron at once (negative U), and there the charge 0 lies 0.33 eV higher.", "At a charge of −1, it has 2 Ag at 2.04 to 2.17 Å and 2 La at 2.50 to 2.53 Å, where Te had 4 Ag at 2.89 Å and 4 La at 3.51 Å (of which 2 Ag are now 3.34 to 3.60 Å away and 2 La are now 4.05 to 4.08 Å away), and lies 1.1 Å off the site, and one Ag atom has moved 2.1 Å towards the defect's site. At a charge of +1, it has 2 Ag at 2.12 to 2.93 Å, 1 Te at 2.14 Å and 2 La at 2.53 to 2.59 Å, where Te had 4 Ag at 2.89 Å and 4 La at 3.51 Å (of which 2 Ag are now 4.10 to 4.76 Å away and 2 La are now 5.00 to 5.07 Å away), and lies 2.1 Å off the site, and 2 Ag atoms have moved 0.8 Å off their sites.", "These energies put the crystal 3 meV per atom above its competing phases of other formulas, which is within the functional's error, so it is taken as level with them, which narrows the chemical potentials' range or fixes them.", "The following capture's numbers are only for information, and aren't settled, since its level may in truth be shallow. At a charge of 0 the defect can capture an electron from the conduction-band bottom, which frees 1.85 eV. The atoms then rearrange, by 36.0 amu^½ Å in mass-weighted distance, and give 0.96 eV to phonons, so the emission peaks at 0.89 eV. Of that relaxation, 0.16 eV is the correction for the cell's size, mostly for the ions' polarisation beyond it. The motion and its forces are only those within the cell. An atom moves by 1.5 Å or more, so that distance is too long if a like site lies nearer. By the forces that set off that motion, the phonons' mean energy is 10 meV, and so the Huang–Rhys factor is 93. That makes the band 0.23 eV wide at half its height in the cold, and 0.53 eV at 300 K. The two states' parabolas cross 0.21 eV up, which is the classical barrier to capture without light. Any error in HSE06's gap passes into these energies. This capture is at the level (0/−1), 0.20 eV above the valence-band top and 1.85 eV below the conduction-band bottom. That isn't among the levels above, since the state at a charge of 0 misses being stable by 0.33 eV where it comes nearest. In that state, with one unpaired electron and 45% of the atoms' spin on one N and two Ag, it has 1 Te at 2.04 Å, 1 Ag at 2.08 Å and 2 La at 2.46 Å, where Te had 4 Ag at 2.89 Å and 4 La at 3.51 Å (of which 3 Ag are now 4.17 to 4.80 Å away and 2 La are now 5.12 Å away), and lies 2.4 Å off the site, and one Ag atom has moved 1.8 Å towards the defect's site.", "At a charge of +1 at least one starting structure didn't settle, or rearranged the whole cell, and is left out.", "At a charge of +1 it has moved so far that it is really an interstitial beside a vacancy. Only the nearest neighbours are listed, so longer bonds may be left out."]}, "run_times": {"this_property": ["Our DFT code, r²SCAN single point (8 atoms, 64 k-points): 11 s on 4 vCPUs (AMD EPYC).", "Our DFT code, HSE06 single point with band energies (8 atoms, 64 k-points, bands at 1 k-point): 46 s on 16 vCPUs (AMD EPYC).", "Our DFT code, r²SCAN single point with band energies (8 atoms, 147 k-points, bands at 4 k-points): 12 s on 4 vCPUs (AMD EPYC).", "Our DFT code, r²SCAN DFPT Γ-point phonons, permittivity and Born charges with their ground state (8 atoms, 100 k-points, further k-points of its own for the field's response): 39 s on 16 vCPUs (AMD EPYC).", "pydefect, finite-size charge corrections, 11 runs: 2 to 3 s each on 4 vCPUs (AMD EPYC), summing to 24 s.", "Its runs, timed or not, include those on the perfect crystal, and any on an element, but not those behind its hull of competing phases."]}}